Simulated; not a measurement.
{"material": "amorphous Al₀.₈Sc₀.₂O₁.₀₉N₀.₂₇ on GaN", "family": "amorphous insulators on GaN and silicon carbide", "design": {"channel": "GaN", "host": "Al", "guest": "Sc", "share": 0.2, "nitrogen": 0.2}, "what": "one periodic stack of amorphous Al₀.₈Sc₀.₂O₁.₀₉N₀.₂₇ and GaN(0001), with two interfaces", "formula": "Al44Ga120Sc11H18N137O66", "method": "Quenched from the melt with the learned potential PET-MAD, and partly relaxed in r²SCAN with the channel's inner planes held. The barriers use this stack's line-up, HSE06 edges for the channel, and dielectric-dependent PBE0 edges for the vibrating glass. The channel is two mirrored halves, whose backs are capped with hydrogen and face each other across a gap.", "check_against_measurements": {"summary": "Barriers for holes were compared with 18 photoemission values from three groups, mostly of simple oxides on GaN. A change of insulator within one group's values was 0.63 eV off, against 1.03 eV for predicting no change, but among the metal oxides alone it was hardly better than predicting no change. Barriers for electrons failed the same check (1.6 eV off, no better than no change), and oxynitrides, the interface's own dipole and the other properties are unchecked.", "properties": {"barrier for holes": {"bar": "missed, with an error in a change of 0.63 eV, where 0.5 was allowed and predicting no change gives 1.03", "least_change_taken_as_resolved": "0.65 eV"}}, "failed": {"barrier for electrons": "an error in a change of 1.63 eV, against a bar of 0.50 and 1.60 for predicting no change"}}, "known_limit": "Against 12 measured cases on GaN and SiC, ten of this method's conduction edges were within about 0.8 eV, as often high as low. MgO's was about 3 eV too low, and that of an oxide of Al and Ti 1.5 eV too high. So a change in the barrier for electrons between insulators was no better than predicting none.", "caveats": ["By our own rule, a cell is partly crystallised if its cations' strongest Bragg peak is over half a perfect crystal's. Glassy ones have 0.15 to 0.4 of it, and some lie between.", "The hybrid's gaps of these glasses can miss those of real films by about 2 eV either way. Silica's is 9.9 eV against a measured 8.9 (Afanas'ev and Stesmans, 2000), and MgO's barriers on GaN are 2.3 eV for holes and 0.1 for electrons, against a measured 1.2 and 2.8 (Supardan and colleagues, 2019)."], "against_photoemission": "This very pair wasn't compared. In the check's Al₂O₃ on GaN, the insulator's conduction edge over the channel's valence edge is 0.13 eV above the median of 3 series of measurements (whose values span 0.8 eV), and the barrier for holes is within 0.1 eV of the median of 2 series of measurements (whose values span 0.8 eV). Nitrogen moves the valence edge, and this design may miss by another amount.", "quench_ps": 13.8, "partly_crystallised": false, "strongest_bragg_peak_of_the_cations": 0.306, "barriers_ev": {"electrons": 1.814, "holes": 0.697}, "r2scan_gap_at_one_k_point_ev": 1.665, "largest_force_left_ev_angstrom": 0.041, "structure_from_learned_potential": {"lattice_angstrom": [[9.567, 5.524, 0.0], [-9.567, 5.524, 0.0], [0.0, 0.0, 45.938]], "sites_fractional": [["Ga", 0.9868, 0.4962, 0.6081], ["Ga", 0.1552, 0.8359, 0.6112], ["Ga", 0.9911, 0.0008, 0.6095], ["Ga", 0.1614, 0.3365, 0.6105], ["Ga", 0.3211, 0.6695, 0.6093], ["Ga", 0.3232, 0.1737, 0.6148], ["Ga", 0.4937, 0.5029, 0.6145], ["Ga", 0.6546, 0.8323, 0.6083], ["Ga", 0.4872, 0.0011, 0.6113], ["Ga", 0.6551, 0.3309, 0.6103], ["Ga", 0.8237, 0.6649, 0.6119], ["Ga", 0.8233, 0.1652, 0.6086], ["N", 0.1529, 0.667, 0.5963], ["N", 0.3228, 0.0047, 0.5979], ["N", 0.1592, 0.1681, 0.5969], ["N", 0.3293, 0.5036, 0.5972], ["N", 0.4883, 0.8358, 0.5957], ["N", 0.4933, 0.3384, 0.5978], ["N", 0.6582, 0.666, 0.5975], ["N", 0.8235, 0.9976, 0.5957], ["N", 0.6555, 0.1653, 0.5962], ["N", 0.8215, 0.4982, 0.5969], ["N", 0.9889, 0.832, 0.5972], ["N", 0.9929, 0.3321, 0.5955], ["Ga", 0.1653, 0.6672, 0.5539], ["Ga", 0.3322, 0.0013, 0.5552], ["Ga", 0.167, 0.1671, 0.5546], ["Ga", 0.3338, 0.5003, 0.5547], ["Ga", 0.4983, 0.834, 0.5537], ["Ga", 0.4985, 0.3341, 0.5552], ["Ga", 0.6651, 0.6655, 0.5548], ["Ga", 0.8325, 0.9997, 0.5536], ["Ga", 0.6647, 0.1663, 0.554], ["Ga", 0.8312, 0.4996, 0.5541], ["Ga", 0.9987, 0.8329, 0.5545], ["Ga", 0.9999, 0.333, 0.5536], ["N", 0.0, 0.5, 0.5403], ["N", 0.1667, 0.8333, 0.5403], ["N", 0.0, 0.0, 0.5403], ["N", 0.1667, 0.3333, 0.5403], ["N", 0.3333, 0.6667, 0.5403], ["N", 0.3333, 0.1667, 0.5403], ["N", 0.5, 0.5, 0.5403], ["N", 0.6667, 0.8333, 0.5403], ["N", 0.5, 0.0, 0.5403], ["N", 0.6667, 0.3333, 0.5403], ["N", 0.8333, 0.6667, 0.5403], ["N", 0.8333, 0.1667, 0.5403], ["Ga", 0.0, 0.5, 0.4977], ["Ga", 0.1667, 0.8333, 0.4977], ["Ga", 0.0, 0.0, 0.4977], ["Ga", 0.1667, 0.3333, 0.4977], ["Ga", 0.3333, 0.6667, 0.4977], ["Ga", 0.3333, 0.1667, 0.4977], ["Ga", 0.5, 0.5, 0.4977], ["Ga", 0.6667, 0.8333, 0.4977], ["Ga", 0.5, 0.0, 0.4977], ["Ga", 0.6667, 0.3333, 0.4977], ["Ga", 0.8333, 0.6667, 0.4977], ["Ga", 0.8333, 0.1667, 0.4977], ["N", 0.1667, 0.6667, 0.4838], ["N", 0.3333, 1.0, 0.4838], ["N", 0.1667, 0.1667, 0.4838], ["N", 0.3333, 0.5, 0.4838], ["N", 0.5, 0.8333, 0.4838], ["N", 0.5, 0.3333, 0.4838], ["N", 0.6667, 0.6667, 0.4838], ["N", 0.8333, 1.0, 0.4838], ["N", 0.6667, 0.1667, 0.4838], ["N", 0.8333, 0.5, 0.4838], ["N", 0.0, 0.8333, 0.4838], ["N", 1.0, 0.3333, 0.4838], ["Ga", 0.1667, 0.6667, 0.4412], ["Ga", 0.3333, 1.0, 0.4412], ["Ga", 0.1667, 0.1667, 0.4412], ["Ga", 0.3333, 0.5, 0.4412], ["Ga", 0.5, 0.8333, 0.4412], ["Ga", 0.5, 0.3333, 0.4412], ["Ga", 0.6667, 0.6667, 0.4412], ["Ga", 0.8333, 1.0, 0.4412], ["Ga", 0.6667, 0.1667, 0.4412], ["Ga", 0.8333, 0.5, 0.4412], ["Ga", 0.0, 0.8333, 0.4412], ["Ga", 1.0, 0.3333, 0.4412], ["N", 0.0, 0.5, 0.4272], ["N", 0.1667, 0.8333, 0.4272], ["N", 0.0, 0.0, 0.4272], ["N", 0.1667, 0.3333, 0.4272], ["N", 0.3333, 0.6667, 0.4272], ["N", 0.3333, 0.1667, 0.4272], ["N", 0.5, 0.5, 0.4272], ["N", 0.6667, 0.8333, 0.4272], ["N", 0.5, 0.0, 0.4272], ["N", 0.6667, 0.3333, 0.4272], ["N", 0.8333, 0.6667, 0.4272], ["N", 0.8333, 0.1667, 0.4272], ["Ga", 0.0, 0.5, 0.3846], ["Ga", 0.1667, 0.8333, 0.3846], ["Ga", 0.0, 0.0, 0.3846], ["Ga", 0.1667, 0.3333, 0.3846], ["Ga", 0.3333, 0.6667, 0.3846], ["Ga", 0.3333, 0.1667, 0.3846], ["Ga", 0.5, 0.5, 0.3846], ["Ga", 0.6667, 0.8333, 0.3846], ["Ga", 0.5, 0.0, 0.3846], ["Ga", 0.6667, 0.3333, 0.3846], ["Ga", 0.8333, 0.6667, 0.3846], ["Ga", 0.8333, 0.1667, 0.3846], ["N", 0.1667, 0.6667, 0.3707], ["N", 0.3333, 1.0, 0.3707], ["N", 0.1667, 0.1667, 0.3707], ["N", 0.3333, 0.5, 0.3707], ["N", 0.5, 0.8333, 0.3707], ["N", 0.5, 0.3333, 0.3707], ["N", 0.6667, 0.6667, 0.3707], ["N", 0.8333, 1.0, 0.3707], ["N", 0.6667, 0.1667, 0.3707], ["N", 0.8333, 0.5, 0.3707], ["N", 0.0, 0.8333, 0.3707], ["N", 1.0, 0.3333, 0.3707], ["H", 0.3333, 1.0, 0.3485], ["H", 0.1667, 0.1667, 0.3485], ["H", 0.3333, 0.5, 0.3485], ["H", 0.5, 0.8333, 0.3485], ["H", 0.6667, 0.6667, 0.3485], ["H", 0.6667, 0.1667, 0.3485], ["H", 0.8333, 0.5, 0.3485], ["H", 0.0, 0.8333, 0.3485], ["H", 1.0, 0.3333, 0.3485], ["Ga", 0.0098, 0.5058, 0.0046], ["Ga", 0.1833, 0.831, 0.9969], ["Ga", 0.0129, 0.0016, 0.9973], ["Ga", 0.1715, 0.3301, 0.0028], ["Ga", 0.3366, 0.6635, 0.9986], ["Ga", 0.3452, 0.1728, 0.0005], ["Ga", 0.5083, 0.5048, 0.0017], ["Ga", 0.6787, 0.8407, 0.9964], ["Ga", 0.511, 0.0054, 0.9999], ["Ga", 0.6807, 0.3395, 0.0009], ["Ga", 0.8381, 0.6699, 0.9993], ["Ga", 0.8423, 0.1721, 0.0024], ["N", 0.1788, 0.6707, 0.0155], ["N", 0.3415, 0.0031, 0.0126], ["N", 0.1749, 0.1641, 0.0143], ["N", 0.3392, 0.4995, 0.0143], ["N", 0.5065, 0.8336, 0.0116], ["N", 0.5109, 0.338, 0.0144], ["N", 0.6739, 0.6728, 0.0138], ["N", 0.8462, 0.0049, 0.0129], ["N", 0.6743, 0.1699, 0.0149], ["N", 0.8408, 0.5064, 0.0154], ["N", 0.0123, 0.8337, 0.011], ["N", 0.0082, 0.3368, 0.0157], ["Ga", 0.1693, 0.6686, 0.0571], ["Ga", 0.3338, 0.9998, 0.0558], ["Ga", 0.1671, 0.1651, 0.0567], ["Ga", 0.3342, 0.5006, 0.0568], ["Ga", 0.5011, 0.8328, 0.0552], ["Ga", 0.5013, 0.3338, 0.0568], ["Ga", 0.6681, 0.6682, 0.0562], ["Ga", 0.835, 0.9997, 0.0558], ["Ga", 0.6671, 0.1669, 0.0571], ["Ga", 0.8334, 0.501, 0.0572], ["Ga", 0.0022, 0.8335, 0.0551], ["Ga", 0.0007, 0.3335, 0.0577], ["N", 0.0, 0.5, 0.0705], ["N", 0.1667, 0.8333, 0.0705], ["N", 0.0, 0.0, 0.0705], ["N", 0.1667, 0.3333, 0.0705], ["N", 0.3333, 0.6667, 0.0705], ["N", 0.3333, 0.1667, 0.0705], ["N", 0.5, 0.5, 0.0705], ["N", 0.6667, 0.8333, 0.0705], ["N", 0.5, 0.0, 0.0705], ["N", 0.6667, 0.3333, 0.0705], ["N", 0.8333, 0.6667, 0.0705], ["N", 0.8333, 0.1667, 0.0705], ["Ga", 0.0, 0.5, 0.1131], ["Ga", 0.1667, 0.8333, 0.1131], ["Ga", 0.0, 0.0, 0.1131], ["Ga", 0.1667, 0.3333, 0.1131], ["Ga", 0.3333, 0.6667, 0.1131], ["Ga", 0.3333, 0.1667, 0.1131], ["Ga", 0.5, 0.5, 0.1131], ["Ga", 0.6667, 0.8333, 0.1131], ["Ga", 0.5, 0.0, 0.1131], ["Ga", 0.6667, 0.3333, 0.1131], ["Ga", 0.8333, 0.6667, 0.1131], ["Ga", 0.8333, 0.1667, 0.1131], ["N", 0.1667, 0.6667, 0.127], ["N", 0.3333, 1.0, 0.127], ["N", 0.1667, 0.1667, 0.127], ["N", 0.3333, 0.5, 0.127], ["N", 0.5, 0.8333, 0.127], ["N", 0.5, 0.3333, 0.127], ["N", 0.6667, 0.6667, 0.127], ["N", 0.8333, 1.0, 0.127], ["N", 0.6667, 0.1667, 0.127], ["N", 0.8333, 0.5, 0.127], ["N", 0.0, 0.8333, 0.127], ["N", 1.0, 0.3333, 0.127], ["Ga", 0.1667, 0.6667, 0.1696], ["Ga", 0.3333, 1.0, 0.1696], ["Ga", 0.1667, 0.1667, 0.1696], ["Ga", 0.3333, 0.5, 0.1696], ["Ga", 0.5, 0.8333, 0.1696], ["Ga", 0.5, 0.3333, 0.1696], ["Ga", 0.6667, 0.6667, 0.1696], ["Ga", 0.8333, 1.0, 0.1696], ["Ga", 0.6667, 0.1667, 0.1696], ["Ga", 0.8333, 0.5, 0.1696], ["Ga", 0.0, 0.8333, 0.1696], ["Ga", 1.0, 0.3333, 0.1696], ["N", 0.0, 0.5, 0.1835], ["N", 0.1667, 0.8333, 0.1835], ["N", 0.0, 0.0, 0.1835], ["N", 0.1667, 0.3333, 0.1835], ["N", 0.3333, 0.6667, 0.1835], ["N", 0.3333, 0.1667, 0.1835], ["N", 0.5, 0.5, 0.1835], ["N", 0.6667, 0.8333, 0.1835], ["N", 0.5, 0.0, 0.1835], ["N", 0.6667, 0.3333, 0.1835], ["N", 0.8333, 0.6667, 0.1835], ["N", 0.8333, 0.1667, 0.1835], ["Ga", 0.0, 0.5, 0.2261], ["Ga", 0.1667, 0.8333, 0.2261], ["Ga", 0.0, 0.0, 0.2261], ["Ga", 0.1667, 0.3333, 0.2261], ["Ga", 0.3333, 0.6667, 0.2261], ["Ga", 0.3333, 0.1667, 0.2261], ["Ga", 0.5, 0.5, 0.2261], ["Ga", 0.6667, 0.8333, 0.2261], ["Ga", 0.5, 0.0, 0.2261], ["Ga", 0.6667, 0.3333, 0.2261], ["Ga", 0.8333, 0.6667, 0.2261], ["Ga", 0.8333, 0.1667, 0.2261], ["N", 0.1667, 0.6667, 0.2401], ["N", 0.3333, 1.0, 0.2401], ["N", 0.1667, 0.1667, 0.2401], ["N", 0.3333, 0.5, 0.2401], ["N", 0.5, 0.8333, 0.2401], ["N", 0.5, 0.3333, 0.2401], ["N", 0.6667, 0.6667, 0.2401], ["N", 0.8333, 1.0, 0.2401], ["N", 0.6667, 0.1667, 0.2401], ["N", 0.8333, 0.5, 0.2401], ["N", 0.0, 0.8333, 0.2401], ["N", 1.0, 0.3333, 0.2401], ["H", 0.3333, 1.0, 0.2623], ["H", 0.1667, 0.1667, 0.2623], ["H", 0.3333, 0.5, 0.2623], ["H", 0.5, 0.8333, 0.2623], ["H", 0.6667, 0.6667, 0.2623], ["H", 0.6667, 0.1667, 0.2623], ["H", 0.8333, 0.5, 0.2623], ["H", 0.0, 0.8333, 0.2623], ["H", 1.0, 0.3333, 0.2623], ["Sc", 0.561, 0.7923, 0.8235], ["O", 0.15, 0.2955, 0.963], ["O", 0.2843, 0.8373, 0.7044], ["Sc", 0.2217, 0.1015, 0.9291], ["O", 0.6657, 0.4731, 0.7068], ["N", 0.2692, 0.371, 0.7123], ["O", 0.0805, 0.1531, 0.757], ["Al", 0.6481, 0.9955, 0.6628], ["O", 0.8376, 0.8423, 0.9072], ["Al", 0.6493, 0.3234, 0.7905], ["O", 0.4068, 0.2727, 0.7525], ["Al", 0.5825, 0.0611, 0.8775], ["Al", 0.8643, 0.5191, 0.9471], ["O", 0.4132, 0.9367, 0.8556], ["O", 0.0724, 0.4474, 0.7994], ["N", 0.8155, 0.1563, 0.6503], ["Al", 0.9789, 0.0531, 0.8212], ["O", 0.979, 0.5828, 0.916], ["O", 0.6664, 0.4871, 0.7992], ["Al", 0.3987, 0.9043, 0.8167], ["N", 0.2365, 0.6436, 0.7469], ["Al", 0.0463, 0.284, 0.7762], ["Al", 0.3031, 0.8375, 0.6653], ["O", 0.9798, 0.177, 0.6996], ["O", 0.6133, 0.8305, 0.6484], ["O", 0.5389, 0.5602, 0.7524], ["Al", 0.3487, 0.0018, 0.7258], ["N", 0.7662, 0.7474, 0.7014], ["Al", 0.4808, 0.1717, 0.6668], ["Al", 0.9653, 0.5593, 0.8779], ["O", 0.8051, 0.282, 0.7022], ["O", 0.8924, 0.8015, 0.8471], ["Sc", 0.0478, 0.7943, 0.8239], ["N", 0.6945, 0.3511, 0.9587], ["O", 0.58, 0.8228, 0.749], ["O", 0.9379, 0.1293, 0.9181], ["Al", 0.4062, 0.7808, 0.7319], ["Al", 0.7433, 0.1255, 0.818], ["Al", 0.0067, 0.2753, 0.9417], ["Al", 0.1049, 0.6669, 0.7214], ["Al", 0.3975, 0.9144, 0.936], ["O", 0.817, 0.6432, 0.9583], ["O", 0.4998, 0.7268, 0.8612], ["N", 0.7176, 0.2185, 0.9048], ["Sc", 0.7309, 0.5921, 0.8372], ["Al", 0.8301, 0.6381, 0.7252], ["O", 0.279, 0.7269, 0.9084], ["Al", 0.4574, 0.2641, 0.8411], ["Al", 0.1391, 0.5019, 0.6624], ["O", 0.226, 0.9842, 0.7524], ["Al", 0.4635, 0.679, 0.6644], ["N", 0.679, 0.3028, 0.7538], ["N", 0.2824, 0.2861, 0.9009], ["O", 0.9268, 0.5461, 0.7345], ["N", 0.3001, 0.671, 0.6511], ["Sc", 0.2974, 0.4524, 0.9373], ["Al", 0.1523, 0.6146, 0.9377], ["Al", 0.3221, 0.3556, 0.6707], ["Al", 0.8147, 0.3162, 0.6646], ["O", 0.9683, 0.4161, 0.8595], ["O", 0.0105, 0.5306, 0.9653], ["O", 0.2525, 0.9191, 0.8089], ["O", 0.926, 0.5949, 0.818], ["Sc", 0.976, 0.8559, 0.6779], ["N", 0.1536, 0.3417, 0.6527], ["Al", 0.6929, 0.1896, 0.9439], ["N", 0.7131, 0.8485, 0.9566], ["Al", 0.6128, 0.9892, 0.7629], ["O", 0.3006, 0.611, 0.9595], ["O", 0.8174, 0.6613, 0.6521], ["Sc", 0.2509, 0.8792, 0.8826], ["Al", 0.1228, 0.1866, 0.7194], ["O", 0.471, 0.7224, 0.7013], ["Al", 0.9445, 0.9189, 0.8766], ["O", 0.5388, 0.0364, 0.9594], ["O", 0.9215, 0.1565, 0.8034], ["Al", 0.4443, 0.7409, 0.895], ["Al", 0.9876, 0.169, 0.6616], ["Al", 0.875, 0.9648, 0.9364], ["O", 0.6731, 0.7144, 0.8095], ["O", 0.6559, 0.3056, 0.6523], ["O", 0.5201, 0.4401, 0.8542], ["O", 0.2748, 0.1844, 0.8376], ["O", 0.1118, 0.4351, 0.923], ["O", 0.7841, 0.5019, 0.8718], ["Al", 0.666, 0.3398, 0.889], ["Al", 0.6711, 0.5886, 0.6771], ["O", 0.3537, 0.7214, 0.8074], ["Al", 0.6732, 0.6263, 0.7775], ["O", 0.2482, 0.4252, 0.7709], ["O", 0.0158, 0.7656, 0.7135], ["O", 0.374, 0.2072, 0.9597], ["O", 0.4827, 0.2109, 0.8066], ["Al", 0.1741, 0.4679, 0.7276], ["O", 0.0048, 0.3522, 0.7445], ["N", 0.5825, 0.9826, 0.8018], ["O", 0.7795, 0.1086, 0.7509], ["O", 0.4596, 0.958, 0.7441], ["O", 0.0835, 0.0185, 0.7084], ["O", 0.8376, 0.7255, 0.759], ["O", 0.5765, 0.4089, 0.9114], ["O", 0.1179, 0.5361, 0.6983], ["O", 0.8482, 0.2093, 0.9622], ["O", 0.694, 0.9761, 0.6987], ["Al", 0.5346, 0.3548, 0.9486], ["O", 0.1526, 0.8391, 0.652], ["O", 0.1291, 0.9894, 0.8872], ["O", 0.4676, 0.5918, 0.9089], ["N", 0.4797, 0.0009, 0.6548], ["O", 0.4634, 0.1594, 0.7058], ["O", 0.2408, 0.8107, 0.9591], ["O", 0.5222, 0.9199, 0.9072], ["O", 0.0894, 0.7249, 0.8626], ["Al", 0.8185, 0.1346, 0.7148], ["Sc", 0.2803, 0.1001, 0.7902], ["Al", 0.8479, 0.3661, 0.7381], ["Al", 0.2374, 0.5805, 0.7846], ["Al", 0.3771, 0.4131, 0.7481], ["Al", 0.1816, 0.1642, 0.8704], ["O", 0.538, 0.2076, 0.8664], ["N", 0.7264, 0.0711, 0.8553], ["Al", 0.942, 0.4437, 0.8221], ["Al", 0.5587, 0.3135, 0.7298], ["O", 0.9691, 0.4621, 0.6491], ["N", 0.4918, 0.5281, 0.658], ["Sc", 0.0244, 0.9261, 0.7487], ["Sc", 0.8887, 0.2044, 0.8788], ["O", 0.0337, 0.004, 0.956], ["O", 0.9823, 0.0126, 0.6501], ["O", 0.3336, 0.0101, 0.9172], ["O", 0.0505, 0.974, 0.7994], ["N", 0.998, 0.0944, 0.8593], ["Al", 0.6496, 0.8056, 0.7153], ["N", 0.3491, 0.2141, 0.6549], ["Al", 0.4532, 0.4361, 0.8896], ["O", 0.507, 0.4948, 0.9602], ["O", 0.7766, 0.3003, 0.8113], ["Sc", 0.677, 0.6824, 0.9348]]}, "structure_after_r2scan": {"lattice_angstrom": [[9.567, 5.524, 0.0], [-9.567, 5.524, 0.0], [0.0, 0.0, 45.938]], "sites_fractional": [["Ga", 0.9872, 0.4945, 0.6085], ["Ga", 0.1557, 0.8339, 0.6114], ["Ga", 0.9916, 0.9985, 0.6098], ["Ga", 0.1614, 0.3342, 0.6107], ["Ga", 0.3214, 0.667, 0.6095], ["Ga", 0.3239, 0.1718, 0.6149], ["Ga", 0.4943, 0.5011, 0.6144], ["Ga", 0.655, 0.8304, 0.6084], ["Ga", 0.4876, 0.9988, 0.6115], ["Ga", 0.6554, 0.3287, 0.6105], ["Ga", 0.8239, 0.6629, 0.6121], ["Ga", 0.8237, 0.1633, 0.6088], ["N", 0.1533, 0.6651, 0.5964], ["N", 0.3234, 0.0028, 0.5979], ["N", 0.1595, 0.1662, 0.597], ["N", 0.3295, 0.5015, 0.5973], ["N", 0.4886, 0.8337, 0.5957], ["N", 0.494, 0.3365, 0.5979], ["N", 0.6588, 0.6646, 0.5975], ["N", 0.8239, 0.9959, 0.5959], ["N", 0.656, 0.1635, 0.5962], ["N", 0.8219, 0.4962, 0.597], ["N", 0.9894, 0.8303, 0.5974], ["N", 0.993, 0.3306, 0.5956], ["Ga", 0.1652, 0.667, 0.5541], ["Ga", 0.3323, 0.0013, 0.5552], ["Ga", 0.167, 0.167, 0.5547], ["Ga", 0.3338, 0.5001, 0.5548], ["Ga", 0.4983, 0.834, 0.5538], ["Ga", 0.4987, 0.334, 0.5552], ["Ga", 0.6652, 0.6653, 0.5548], ["Ga", 0.8326, 0.9995, 0.5537], ["Ga", 0.6648, 0.1661, 0.554], ["Ga", 0.8313, 0.4995, 0.5543], ["Ga", 0.9987, 0.8327, 0.5546], ["Ga", 1.0, 0.3329, 0.5537], ["N", 0.0, 0.5, 0.5403], ["N", 0.1667, 0.8333, 0.5403], ["N", 0.0, 0.0, 0.5403], ["N", 0.1667, 0.3333, 0.5403], ["N", 0.3333, 0.6667, 0.5403], ["N", 0.3333, 0.1667, 0.5403], ["N", 0.5, 0.5, 0.5403], ["N", 0.6667, 0.8333, 0.5403], ["N", 0.5, 0.0, 0.5403], ["N", 0.6667, 0.3333, 0.5403], ["N", 0.8333, 0.6667, 0.5403], ["N", 0.8333, 0.1667, 0.5403], ["Ga", 0.0, 0.5, 0.4977], ["Ga", 0.1667, 0.8333, 0.4977], ["Ga", 0.0, 0.0, 0.4977], ["Ga", 0.1667, 0.3333, 0.4977], ["Ga", 0.3333, 0.6667, 0.4977], ["Ga", 0.3333, 0.1667, 0.4977], ["Ga", 0.5, 0.5, 0.4977], ["Ga", 0.6667, 0.8333, 0.4977], ["Ga", 0.5, 0.0, 0.4977], ["Ga", 0.6667, 0.3333, 0.4977], ["Ga", 0.8333, 0.6667, 0.4977], ["Ga", 0.8333, 0.1667, 0.4977], ["N", 0.1667, 0.6667, 0.4838], ["N", 0.3333, 1.0, 0.4838], ["N", 0.1667, 0.1667, 0.4838], ["N", 0.3333, 0.5, 0.4838], ["N", 0.5, 0.8333, 0.4838], ["N", 0.5, 0.3333, 0.4838], ["N", 0.6667, 0.6667, 0.4838], ["N", 0.8333, 1.0, 0.4838], ["N", 0.6667, 0.1667, 0.4838], ["N", 0.8333, 0.5, 0.4838], ["N", 0.0, 0.8333, 0.4838], ["N", 1.0, 0.3333, 0.4838], ["Ga", 0.1667, 0.6667, 0.4412], ["Ga", 0.3333, 1.0, 0.4412], ["Ga", 0.1667, 0.1667, 0.4412], ["Ga", 0.3333, 0.5, 0.4412], ["Ga", 0.5, 0.8333, 0.4412], ["Ga", 0.5, 0.3333, 0.4412], ["Ga", 0.6667, 0.6667, 0.4412], ["Ga", 0.8333, 1.0, 0.4412], ["Ga", 0.6667, 0.1667, 0.4412], ["Ga", 0.8333, 0.5, 0.4412], ["Ga", 0.0, 0.8333, 0.4412], ["Ga", 1.0, 0.3333, 0.4412], ["N", 0.0, 0.5, 0.4272], ["N", 0.1667, 0.8333, 0.4272], ["N", 0.0, 0.0, 0.4272], ["N", 0.1667, 0.3333, 0.4272], ["N", 0.3333, 0.6667, 0.4272], ["N", 0.3333, 0.1667, 0.4272], ["N", 0.5, 0.5, 0.4272], ["N", 0.6667, 0.8333, 0.4272], ["N", 0.5, 0.0, 0.4272], ["N", 0.6667, 0.3333, 0.4272], ["N", 0.8333, 0.6667, 0.4272], ["N", 0.8333, 0.1667, 0.4272], ["Ga", 0.0, 0.5, 0.3846], ["Ga", 0.1667, 0.8333, 0.3846], ["Ga", 0.0, 0.0, 0.3846], ["Ga", 0.1667, 0.3333, 0.3846], ["Ga", 0.3333, 0.6667, 0.3846], ["Ga", 0.3333, 0.1667, 0.3846], ["Ga", 0.5, 0.5, 0.3846], ["Ga", 0.6667, 0.8333, 0.3846], ["Ga", 0.5, 0.0, 0.3846], ["Ga", 0.6667, 0.3333, 0.3846], ["Ga", 0.8333, 0.6667, 0.3846], ["Ga", 0.8333, 0.1667, 0.3846], ["N", 0.1667, 0.6667, 0.3707], ["N", 0.3333, 1.0, 0.3707], ["N", 0.1667, 0.1667, 0.3707], ["N", 0.3333, 0.5, 0.3707], ["N", 0.5, 0.8333, 0.3707], ["N", 0.5, 0.3333, 0.3707], ["N", 0.6667, 0.6667, 0.3707], ["N", 0.8333, 1.0, 0.3707], ["N", 0.6667, 0.1667, 0.3707], ["N", 0.8333, 0.5, 0.3707], ["N", 0.0, 0.8333, 0.3707], ["N", 1.0, 0.3333, 0.3707], ["H", 0.3333, 1.0, 0.3485], ["H", 0.1667, 0.1667, 0.3485], ["H", 0.3333, 0.5, 0.3485], ["H", 0.5, 0.8333, 0.3485], ["H", 0.6667, 0.6667, 0.3485], ["H", 0.6667, 0.1667, 0.3485], ["H", 0.8333, 0.5, 0.3485], ["H", 0.0, 0.8333, 0.3485], ["H", 1.0, 0.3333, 0.3485], ["Ga", 0.0098, 0.5047, 0.0047], ["Ga", 0.1828, 0.8297, 0.9969], ["Ga", 0.013, 0.0006, 0.9973], ["Ga", 0.1716, 0.3293, 0.0026], ["Ga", 0.3363, 0.6621, 0.9987], ["Ga", 0.3447, 0.1718, 0.0003], ["Ga", 0.5082, 0.5036, 0.0015], ["Ga", 0.6793, 0.8397, 0.9965], ["Ga", 0.5103, 0.0037, 0.9998], ["Ga", 0.6802, 0.3378, 0.0008], ["Ga", 0.8382, 0.668, 0.9993], ["Ga", 0.8426, 0.1715, 0.0023], ["N", 0.1787, 0.6699, 0.0155], ["N", 0.3413, 0.0022, 0.0126], ["N", 0.175, 0.1634, 0.0143], ["N", 0.3393, 0.4983, 0.0143], ["N", 0.5066, 0.8326, 0.0117], ["N", 0.5107, 0.3369, 0.0144], ["N", 0.6742, 0.6714, 0.0137], ["N", 0.8467, 0.0046, 0.013], ["N", 0.6741, 0.1683, 0.0149], ["N", 0.8406, 0.5048, 0.0155], ["N", 0.0119, 0.8325, 0.0111], ["N", 0.0086, 0.336, 0.0157], ["Ga", 0.1693, 0.6685, 0.0571], ["Ga", 0.3338, 0.9997, 0.0557], ["Ga", 0.1671, 0.1651, 0.0565], ["Ga", 0.3341, 0.5005, 0.0567], ["Ga", 0.501, 0.8328, 0.0552], ["Ga", 0.5012, 0.3338, 0.0567], ["Ga", 0.6681, 0.6681, 0.0561], ["Ga", 0.8351, 0.9998, 0.0557], ["Ga", 0.667, 0.1668, 0.057], ["Ga", 0.8333, 0.5009, 0.0572], ["Ga", 0.0021, 0.8332, 0.055], ["Ga", 0.0008, 0.3334, 0.0576], ["N", 0.0, 0.5, 0.0705], ["N", 0.1667, 0.8333, 0.0705], ["N", 0.0, 0.0, 0.0705], ["N", 0.1667, 0.3333, 0.0705], ["N", 0.3333, 0.6667, 0.0705], ["N", 0.3333, 0.1667, 0.0705], ["N", 0.5, 0.5, 0.0705], ["N", 0.6667, 0.8333, 0.0705], ["N", 0.5, 0.0, 0.0705], ["N", 0.6667, 0.3333, 0.0705], ["N", 0.8333, 0.6667, 0.0705], ["N", 0.8333, 0.1667, 0.0705], ["Ga", 0.0, 0.5, 0.1131], ["Ga", 0.1667, 0.8333, 0.1131], ["Ga", 0.0, 0.0, 0.1131], ["Ga", 0.1667, 0.3333, 0.1131], ["Ga", 0.3333, 0.6667, 0.1131], ["Ga", 0.3333, 0.1667, 0.1131], ["Ga", 0.5, 0.5, 0.1131], ["Ga", 0.6667, 0.8333, 0.1131], ["Ga", 0.5, 0.0, 0.1131], ["Ga", 0.6667, 0.3333, 0.1131], ["Ga", 0.8333, 0.6667, 0.1131], ["Ga", 0.8333, 0.1667, 0.1131], ["N", 0.1667, 0.6667, 0.127], ["N", 0.3333, 1.0, 0.127], ["N", 0.1667, 0.1667, 0.127], ["N", 0.3333, 0.5, 0.127], ["N", 0.5, 0.8333, 0.127], ["N", 0.5, 0.3333, 0.127], ["N", 0.6667, 0.6667, 0.127], ["N", 0.8333, 1.0, 0.127], ["N", 0.6667, 0.1667, 0.127], ["N", 0.8333, 0.5, 0.127], ["N", 0.0, 0.8333, 0.127], ["N", 1.0, 0.3333, 0.127], ["Ga", 0.1667, 0.6667, 0.1696], ["Ga", 0.3333, 1.0, 0.1696], ["Ga", 0.1667, 0.1667, 0.1696], ["Ga", 0.3333, 0.5, 0.1696], ["Ga", 0.5, 0.8333, 0.1696], ["Ga", 0.5, 0.3333, 0.1696], ["Ga", 0.6667, 0.6667, 0.1696], ["Ga", 0.8333, 1.0, 0.1696], ["Ga", 0.6667, 0.1667, 0.1696], ["Ga", 0.8333, 0.5, 0.1696], ["Ga", 0.0, 0.8333, 0.1696], ["Ga", 1.0, 0.3333, 0.1696], ["N", 0.0, 0.5, 0.1835], ["N", 0.1667, 0.8333, 0.1835], ["N", 0.0, 0.0, 0.1835], ["N", 0.1667, 0.3333, 0.1835], ["N", 0.3333, 0.6667, 0.1835], ["N", 0.3333, 0.1667, 0.1835], ["N", 0.5, 0.5, 0.1835], ["N", 0.6667, 0.8333, 0.1835], ["N", 0.5, 0.0, 0.1835], ["N", 0.6667, 0.3333, 0.1835], ["N", 0.8333, 0.6667, 0.1835], ["N", 0.8333, 0.1667, 0.1835], ["Ga", 0.0, 0.5, 0.2261], ["Ga", 0.1667, 0.8333, 0.2261], ["Ga", 0.0, 0.0, 0.2261], ["Ga", 0.1667, 0.3333, 0.2261], ["Ga", 0.3333, 0.6667, 0.2261], ["Ga", 0.3333, 0.1667, 0.2261], ["Ga", 0.5, 0.5, 0.2261], ["Ga", 0.6667, 0.8333, 0.2261], ["Ga", 0.5, 0.0, 0.2261], ["Ga", 0.6667, 0.3333, 0.2261], ["Ga", 0.8333, 0.6667, 0.2261], ["Ga", 0.8333, 0.1667, 0.2261], ["N", 0.1667, 0.6667, 0.2401], ["N", 0.3333, 1.0, 0.2401], ["N", 0.1667, 0.1667, 0.2401], ["N", 0.3333, 0.5, 0.2401], ["N", 0.5, 0.8333, 0.2401], ["N", 0.5, 0.3333, 0.2401], ["N", 0.6667, 0.6667, 0.2401], ["N", 0.8333, 1.0, 0.2401], ["N", 0.6667, 0.1667, 0.2401], ["N", 0.8333, 0.5, 0.2401], ["N", 0.0, 0.8333, 0.2401], ["N", 1.0, 0.3333, 0.2401], ["H", 0.3333, 1.0, 0.2623], ["H", 0.1667, 0.1667, 0.2623], ["H", 0.3333, 0.5, 0.2623], ["H", 0.5, 0.8333, 0.2623], ["H", 0.6667, 0.6667, 0.2623], ["H", 0.6667, 0.1667, 0.2623], ["H", 0.8333, 0.5, 0.2623], ["H", 0.0, 0.8333, 0.2623], ["H", 1.0, 0.3333, 0.2623], ["Sc", 0.5638, 0.7881, 0.8235], ["O", 0.1508, 0.2965, 0.9629], ["O", 0.2836, 0.8318, 0.7047], ["Sc", 0.2238, 0.0991, 0.9288], ["O", 0.6654, 0.4664, 0.7066], ["N", 0.269, 0.3654, 0.7124], ["O", 0.0817, 0.1482, 0.7574], ["Al", 0.6478, 0.9909, 0.6632], ["O", 0.8396, 0.8408, 0.9074], ["Al", 0.6516, 0.3186, 0.7907], ["O", 0.4058, 0.265, 0.7522], ["Al", 0.5863, 0.0595, 0.8777], ["Al", 0.8652, 0.5159, 0.9469], ["O", 0.4173, 0.9332, 0.856], ["O", 0.0742, 0.4417, 0.7997], ["N", 0.8153, 0.1518, 0.6505], ["Al", 0.9804, 0.0482, 0.8213], ["O", 0.9825, 0.5824, 0.9163], ["O", 0.6697, 0.4825, 0.7994], ["Al", 0.4008, 0.8987, 0.8172], ["N", 0.2362, 0.6387, 0.7472], ["Al", 0.0462, 0.2783, 0.7764], ["Al", 0.3023, 0.833, 0.6657], ["O", 0.9799, 0.1695, 0.6999], ["O", 0.6127, 0.8267, 0.6484], ["O", 0.5393, 0.5521, 0.7529], ["Al", 0.3491, 0.9954, 0.7263], ["N", 0.7667, 0.7414, 0.7017], ["Al", 0.4804, 0.1668, 0.6672], ["Al", 0.9691, 0.5573, 0.8781], ["O", 0.8071, 0.2773, 0.7024], ["O", 0.896, 0.7984, 0.8476], ["Sc", 0.0512, 0.7911, 0.8242], ["N", 0.6941, 0.3479, 0.9588], ["O", 0.5802, 0.8158, 0.7493], ["O", 0.9404, 0.1281, 0.9182], ["Al", 0.4066, 0.7743, 0.7323], ["Al", 0.746, 0.1218, 0.818], ["Al", 0.0072, 0.2749, 0.9415], ["Al", 0.1057, 0.6617, 0.7218], ["Al", 0.3977, 0.9087, 0.9356], ["O", 0.8177, 0.6393, 0.9586], ["O", 0.501, 0.7213, 0.8611], ["N", 0.7214, 0.2182, 0.905], ["Sc", 0.7354, 0.589, 0.8372], ["Al", 0.8308, 0.6332, 0.7253], ["O", 0.2851, 0.7292, 0.9094], ["Al", 0.46, 0.2607, 0.8412], ["Al", 0.1387, 0.4974, 0.6628], ["O", 0.2267, 0.9758, 0.7531], ["Al", 0.4639, 0.6751, 0.6646], ["N", 0.6796, 0.2961, 0.7539], ["N", 0.2857, 0.2853, 0.901], ["O", 0.9274, 0.5419, 0.735], ["N", 0.2996, 0.6666, 0.6514], ["Sc", 0.2982, 0.4518, 0.9367], ["Al", 0.1536, 0.6147, 0.9381], ["Al", 0.322, 0.3512, 0.6709], ["Al", 0.8144, 0.3118, 0.6649], ["O", 0.9718, 0.4145, 0.8596], ["O", 0.0105, 0.5266, 0.9654], ["O", 0.2554, 0.9153, 0.8098], ["O", 0.9294, 0.5918, 0.8184], ["Sc", 0.9768, 0.8512, 0.6784], ["N", 0.1532, 0.3375, 0.6529], ["Al", 0.6926, 0.1861, 0.9439], ["N", 0.7165, 0.8471, 0.9569], ["Al", 0.6136, 0.9825, 0.7631], ["O", 0.3012, 0.6095, 0.9597], ["O", 0.8169, 0.6562, 0.6521], ["Sc", 0.2544, 0.8802, 0.8824], ["Al", 0.1231, 0.1806, 0.7199], ["O", 0.4718, 0.7178, 0.7014], ["Al", 0.947, 0.9167, 0.8768], ["O", 0.5383, 0.0321, 0.9594], ["O", 0.923, 0.1516, 0.8036], ["Al", 0.4486, 0.7412, 0.8947], ["Al", 0.9874, 0.1641, 0.662], ["Al", 0.8774, 0.9639, 0.9365], ["O", 0.677, 0.7105, 0.8096], ["O", 0.6555, 0.3002, 0.6523], ["O", 0.5235, 0.4371, 0.8543], ["O", 0.2774, 0.1791, 0.838], ["O", 0.1133, 0.4348, 0.9229], ["O", 0.788, 0.4994, 0.8721], ["Al", 0.6683, 0.3378, 0.889], ["Al", 0.6714, 0.5833, 0.6773], ["O", 0.3551, 0.7161, 0.8076], ["Al", 0.6747, 0.6205, 0.7777], ["O", 0.2489, 0.4206, 0.7705], ["O", 0.0161, 0.7592, 0.7132], ["O", 0.3741, 0.2063, 0.9598], ["O", 0.485, 0.2076, 0.8068], ["Al", 0.1742, 0.4623, 0.7282], ["O", 0.004, 0.3459, 0.7447], ["N", 0.5839, 0.9784, 0.8021], ["O", 0.7807, 0.0987, 0.7511], ["O", 0.4605, 0.9514, 0.7442], ["O", 0.0839, 0.0122, 0.7093], ["O", 0.8385, 0.7212, 0.7592], ["O", 0.5789, 0.4082, 0.9114], ["O", 0.1177, 0.5301, 0.6988], ["O", 0.8488, 0.2078, 0.9622], ["O", 0.6948, 0.9711, 0.6988], ["Al", 0.5349, 0.3531, 0.9483], ["O", 0.1527, 0.8353, 0.6521], ["O", 0.1314, 0.9882, 0.8877], ["O", 0.4709, 0.5915, 0.909], ["N", 0.4794, 0.9963, 0.6549], ["O", 0.4636, 0.1522, 0.706], ["O", 0.239, 0.8081, 0.9591], ["O", 0.5273, 0.9192, 0.9072], ["O", 0.0939, 0.7226, 0.8632], ["Al", 0.8193, 0.1293, 0.7151], ["Sc", 0.2831, 0.0948, 0.7907], ["Al", 0.8486, 0.3621, 0.7382], ["Al", 0.2386, 0.5751, 0.7849], ["Al", 0.3774, 0.4061, 0.7482], ["Al", 0.1842, 0.1631, 0.8704], ["O", 0.5405, 0.2047, 0.8667], ["N", 0.7294, 0.0685, 0.8554], ["Al", 0.9443, 0.44, 0.8222], ["Al", 0.5592, 0.3069, 0.7299], ["O", 0.9687, 0.4578, 0.6494], ["N", 0.4917, 0.524, 0.6579], ["Sc", 0.0258, 0.9215, 0.7497], ["Sc", 0.892, 0.2024, 0.8785], ["O", 0.0358, 0.0032, 0.9563], ["O", 0.9835, 0.0088, 0.6503], ["O", 0.3373, 0.0089, 0.9173], ["O", 0.0521, 0.9687, 0.7995], ["N", 0.0008, 0.0914, 0.8594], ["Al", 0.6509, 0.8007, 0.7156], ["N", 0.3493, 0.21, 0.6552], ["Al", 0.4564, 0.4358, 0.8893], ["O", 0.5079, 0.4934, 0.9603], ["O", 0.7785, 0.2966, 0.8118], ["Sc", 0.6791, 0.6808, 0.9348]]}, "definitions": "The barrier for holes is the channel's valence edge less the insulator's, and that for electrons is the insulator's conduction edge less the channel's. By our own rule, the glass's valence edge passes over one filled level for every 20 anions, which in oxides usually puts it 0.2 to 0.7 eV under the highest, and with nitrogen can put it further. Its conduction edge passes over up to as many empty levels that are spread over fewer than ten atoms.", "run_times": ["r²SCAN and HSE06 on the channel's crystal (4 atoms): 11 s on 16 vCPUs (Intel Xeon).", "melt, quench and vibrations of the glass with PET-MAD, 6 runs (130 atoms): 1,307 to 3,997 s each on 4 vCPUs (AMD EPYC, Intel Xeon).", "r²SCAN relaxation of the glass in the DFT code, 6 runs (130 atoms): 165 to 505 s each on 16 vCPUs (Intel Xeon).", "levels of the glass in the DFT code, once with HSE06 and twice with dielectric-dependent PBE0, 6 runs (130 atoms): 205 to 364 s each on 16 vCPUs (AMD EPYC, Intel Xeon).", "melt and quench of the insulator on the channel with PET-MAD, 10 runs (306 atoms): 1,041 to 4,025 s each on 16 vCPUs (AMD EPYC, Intel Xeon).", "r²SCAN relaxation of the stack in the DFT code, 10 runs (396 atoms): 287 to 646 s each on 16 vCPUs (AMD EPYC, Intel Xeon)."]}